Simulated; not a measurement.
{"formula": "Ca2Mo3O8", "space_group": "P-1", "property": "effective masses", "method": {"name": "r²SCAN+U without spin–orbit coupling or phonons, as the bare bands' conductivity masses, averaged over each edge's carriers at 300 K", "program": "The DFT code and BoltzTraP2 26.3.1"}, "notes": ["A carrier's mass is the harmonic mean over directions.", "The distance to the next band is the least at one k-point, among the states within 0.1 eV of the edge.", "A density-of-states mass is that of one band with both spins which would hold as many carriers.", "The moments are held in their order, which a real crystal may have lost at 300 K. Another order, even of nearly the same energy, can halve or double a heavy mass.", "Values are capped at 50 mₑ. A heavier mass is only rough, and the interpolation's noise can make it far too light.", "These masses can depend strongly on the U, and with the same U two codes differed by a quarter in one of our tests. Real carriers in such a crystal may hop as small polarons, which are left out.", "Coordinates of k are in the reciprocal axes of the conventional cell.", "The remaining notes are on the crystal's structure and ground state.", "The gap in r²SCAN+U may be too narrow, but a U on Mo or W can also open a gap in a crystal that is really a metal.", "r²SCAN+U can choose the wrong magnetic order, or give one to a crystal that really has none.", "With a U, an order of the d orbitals can distort a crystal far more than it really does."], "caution": "Some of these results are doubtful; see the notes after them.", "structure": {"cell": {"a": 5.213, "b": 6.393, "c": 6.441, "alpha": 119.61, "beta": 107.75, "gamma": 90.31}, "sites": [["Ca", "2i", 0.1584, 0.7231, 0.4442], ["Mo", "1a", 0, 0, 0], ["Mo", "2i", 0.4926, 0.2627, 0.0075], ["O", "2i", 0.0988, 0.1048, 0.7779], ["O", "2i", 0.0991, 0.6765, 0.7897], ["O", "2i", 0.424, 0.0933, 0.2051], ["O", "2i", 0.438, 0.5913, 0.202]], "relaxed_in": "r²SCAN+U (U = 2.7 eV on Mo)", "starting_structure": "a calculated one from the Alexandria database"}, "values": {"electron_mass_mₑ": 19, "electron_masses_by_direction_mₑ": {"at 5° from b": 8.5, "at 23° from [10−1]": 40, "at 24° from the normal to the ab plane": "over 50"}, "electron_density_of_states_mass_mₑ": 14, "effective_density_of_conduction_states_at_300_K_per_cm3": 1.4e+21, "conduction_bottom_at": "zone-boundary point k = (0, 0, 0.5)", "distance_to_the_next_conduction_band_of_its_spin_eV": 0.2, "distance_to_the_conduction_bottom_of_the_other_spin_eV": 0.05, "hole_mass_mₑ": 2.8, "hole_masses_by_direction_mₑ": {"at 6° from b": 1.3, "at 6° from a": 5.2, "at 4° from the normal to the ab plane": 10}, "hole_density_of_states_mass_mₑ": 4.5, "effective_density_of_valence_states_at_300_K_per_cm3": 2.4e+20, "valence_top_at": "zone-boundary point k = (0.5, 0, 0)", "distance_to_the_next_valence_band_of_its_spin_eV": 0.07, "distance_to_the_valence_top_of_the_other_spin_eV": 0.19}, "ground_state": {"method": "r²SCAN+U", "program": "dft", "energy_above_hull_meV_per_atom": 46, "magnetic_order": "ferrimagnetic"}, "notes_on_the_results": {"notes": ["Electrons, whose edge lies at the zone-boundary point k = (0, 0, 0.5): 8.50 mₑ at 5° from b, 39.5 at 23° from [10−1] and 67 at 24° from the normal to the ab plane, with a harmonic mean of 19.0. Their density-of-states mass, that of one band with both spins which would hold as many carriers as all their valleys do, is 14.3 mₑ. At the edge's own wavevector, the next band of its spin lies 1.26 eV higher. Among the states within 0.1 eV of the edge, that vertical distance falls to about 0.20 eV. The other spin's edge lies about 0.05 eV higher.", "The remaining notes are on the crystal's structure and ground state.", "The crystal's relaxation began in space group C2/m with 13 atoms in the primitive cell, and didn't keep that symmetry.", "Learned potentials relaxed some other structures of this formula and put them higher, and DFT didn't calculate them, so one may still be lower.", "Against the structure on which the magnetic orders were first compared, the lowest one's relaxation strains the crystal by up to 1.7%.", "A U works against bonds between atoms of Mo or W, and favours moments in their place. In this crystal, atoms of Mo or W have moments, and their polyhedra share edges or faces. Not all such neighbours really bond. But if these do, their moments, their couplings and the gap may be false, and a form with shorter bonds may be more stable. An oxide may also seem much more stable than it is: of 36 with such moments, the U lowered the energy above the hull in 28, and by over 100 meV per atom in 11."], "on_the_method": {"known_error": "We have no test on magnets or on bands as narrow as its electrons', whose masses depend strongly on the functional and the U, and whose real carriers often hop as small polarons."}}, "run_times": {"this_property": ["r²SCAN+U single point with band energies, 5 runs (13 atoms, 252 k-points, spin-polarised): from 26 s (bands at 267 k-points) to 49 s (bands at 320 k-points) on 16 vCPUs (AMD EPYC), summing to 2.7 min.", "BoltzTraP2, band interpolation and Boltzmann transport (13 atoms, 8 bands, 708 irreducible k-points): 17 s on 4 vCPUs (AMD EPYC).", "Together these used 45 vCPU-minutes."]}}